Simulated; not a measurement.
{"reaction": "WF5Cl → WF4Cl + F", "what": "Loss of F from chloropentafluorotungsten as a radical, in the gas", "about": "Each species is calculated as one uncharged molecule in vacuum, in its lowest form found, whatever its form in a real solid, liquid or vapour. Molecules are chosen to fill series, and some have never been made.", "series": ["Loss of X from WClX5 as a radical, in the gas", "Loss of F from WF5Z as a radical, in the gas", "Loss of F from WFₙCl₆₋ₙ as a radical, in the gas"], "method": {"program": "The DFT code, in Gaussian basis sets, with all electrons and scalar relativity (X2C).", "structures": "Shapes, conformers and spins were searched with the learned potential OrbMol-v2. The lowest few of each spin were then relaxed in PBE0-D3(BJ), which also gave the harmonic vibrations. That used x2c-TZVPPall on C and H, and the energies' basis on other atoms.", "energies": "Single points on those structures, each with a search for lower electronic states, in x2c-TZVPPall (quadruple zeta from K on) with added diffuse functions, and with no counterpoise correction. Open shells are unrestricted, and so is a singlet where that lowers it. Each species has the spin that is lowest in ωB97M-V, which is the main method. ωB97M(2) is a double hybrid. Its second-order term can fail badly for a partly filled d shell, above all in the first row.", "CCSD(T)": "On restricted Hartree–Fock orbitals, in x2c-TZVPPall, plus MP2's change on going to x2c-QZVPPall with added diffuse functions. Hf to Hg instead have cc-pwCVTZ-PP and cc-pwCVQZ-PP, with core potentials. The valence is correlated, with any shells just under it, and the rest is frozen. It isn't extrapolated to a complete basis.", "thermal_terms": "An ideal gas at 1 bar, of rigid rotors with PBE0-D3(BJ)'s unscaled harmonic vibrations. The entropy of modes under about 100 cm⁻¹ is damped by Grimme's formula. Only one conformer counts, so entropies and free energies of floppy molecules are rough. All the methods share these terms, and the spin–orbit shift.", "charges_and_bond_orders": "Intrinsic charges and spin populations come from the DFT code's own form of intrinsic atomic orbitals, and bond orders are Wiberg–Mayer indices in similar orbitals.", "spin_orbit_coupling": "Its shift is that of self-consistent two-component PBE0, in a triple-zeta basis with spin–orbit core potentials on heavy atoms. A light degenerate radical has its first-order lowering instead, and a free F, Cl or Br atom has its hydride's shift plus that lowering (an atom's from the DFT code's built-in PBE atom)."}, "check_against_measurements": "On 30 measured transition metals' bond enthalpies (nearly all to F, Cl or methyl, and none of them to Zr or Hf), ωB97M-V is off by a mean of 18 kJ/mol (4.8%), and passes the marks that were set beforehand. Its changes between like molecules are 23% off, and 47 of the 49 clear ones have the right sign. The other methods' mean errors are PBE0-D3(BJ) 3.7%, r²SCAN-D4 6.2%, ωB97M(2) 5.3%, CCSD(T) 3.8% on 25. CCSD(T)'s leaves out 1 case with a free Cu atom or opposed spins, withheld by a rule made after this check showed that such values can be far off.", "check_of_the_search": "Of 139 random reactions that were searched again, with 2.5 times the effort and other random starts, 0 of 263 species and 2 of 32 saddles came out over 4 kJ/mol lower. The largest fall in a barrier was 41 kJ/mol (13%). The reaction enthalpies moved by a mean of 0.1 kJ/mol (0.04%). That leaves out 1 whose repeat hadn't ended.", "products_less_reactants": {"enthalpy_at_298_K_kJ_per_mol": {"ωB97M-V": 437.1, "PBE0-D3(BJ)": 442.9, "r²SCAN-D4": 486.6, "ωB97M(2)": 450.4, "CCSD(T)": 449.8}, "agreement": "The 5 values agree on its sign. They span 49 kJ/mol, or 11% of ωB97M-V's.", "its_parts_kJ_per_mol": {"ωB97M-V electronic energy": 448.4, "spin–orbit shift": -7.3, "PBE0-D3(BJ) zero-point energy": -8.2, "heating to 298 K": 4.2}, "PBE0-D3(BJ)_entropy_at_298_K_J_per_mol_K": 156, "ωB97M-V_Gibbs_energy_at_1_bar_kJ_per_mol": {"298 K": 391, "500 K": 359, "700 K": 327}, "D3(BJ)_dispersion's_part_of_PBE0's_value_kJ_per_mol": 3.0}, "the_broken_bond_in_PBE0-D3(BJ)": {"ligand": "F", "distances_Å": {"W–F": 1.839}, "bond_order": 0.78, "relaxed_force_constant_N_per_m": 484, "ligand's_intrinsic_charge_e": -0.41, "ligand's_Bader_charge_e": -0.59, "electronic_energy_to_part_the_unrelaxed_fragments_kJ_per_mol": 532, "their_relaxation_afterwards_kJ_per_mol": {"the rest": -77, "the ligand": 0}}, "ceilings_on_the_rate": {"method": "A rough ceiling, as no path was searched: the equilibrium constant, times the rate at which the two products would rejoin if every collision of hard spheres 5 Å across did so, and at most kT/h. A barrier to rejoining, a change of spin or the need to line up makes the real rate lower, perhaps by powers of ten. It's the forward rate alone, in the high-pressure limit, so a small molecule at a reactor's pressure can be far slower, and a surface far faster. The rates aren't checked against measurements, and an error of 10 kJ/mol changes one 8-fold at 300 °C. The methods share their entropies, whose error can be tenfold too, and isn't in the spread.", "200 °C": {"log10_of_the_rate_per_s": {"ωB97M-V": -30.1, "PBE0-D3(BJ)": -30.8, "r²SCAN-D4": -35.6, "ωB97M(2)": -31.6, "CCSD(T)": -31.5}, "spread_across_methods_in_powers_of_ten": 5.5, "in_ωB97M-V": {"set_by": "the products' parting", "ΔH_kJ_per_mol": 438, "log10_of_the_prefactor_of_exp(−ΔH/RT)_per_s": 18.2}}, "300 °C": {"log10_of_the_rate_per_s": {"ωB97M-V": -21.7, "PBE0-D3(BJ)": -22.3, "r²SCAN-D4": -26.2, "ωB97M(2)": -23.0, "CCSD(T)": -22.9}, "spread_across_methods_in_powers_of_ten": 4.5, "in_ωB97M-V": {"set_by": "the products' parting", "ΔH_kJ_per_mol": 438, "log10_of_the_prefactor_of_exp(−ΔH/RT)_per_s": 18.2}}, "400 °C": {"log10_of_the_rate_per_s": {"ωB97M-V": -15.8, "PBE0-D3(BJ)": -16.3, "r²SCAN-D4": -19.7, "ωB97M(2)": -16.9, "CCSD(T)": -16.8}, "spread_across_methods_in_powers_of_ten": 3.8, "in_ωB97M-V": {"set_by": "the products' parting", "ΔH_kJ_per_mol": 438, "log10_of_the_prefactor_of_exp(−ΔH/RT)_per_s": 18.1}}}, "species": [{"species": "WF5Cl", "name": "chloropentafluorotungsten", "formula": "ClF5W", "spin": "singlet", "starts_relaxed": {"by the learned potential": 16, "by DFT, until clearly higher": 3}, "in_PBE0-D3(BJ)": {"bonds_to_the_centre": [{"ligand": "F", "count": 5, "distances_Å": {"W–F": 1.834}, "bond_order": 0.82, "relaxed_force_constant_N_per_m": 503, "ligand's_intrinsic_charge_e": -0.41}, {"ligand": "Cl", "count": 1, "distances_Å": {"W–Cl": 2.257}, "bond_order": 1.01, "relaxed_force_constant_N_per_m": 290, "ligand's_intrinsic_charge_e": -0.24}], "angles_degrees": {"Cl–W–F": [91, 180], "F–W–F": [89, 90, 177]}, "centre's_charge_e": {"intrinsic": 2.3, "Bader": 3.42}, "dipole_moment_D": 0.91, "highest_filled_level_eV": -10.59, "orbital_gap_eV": 5.86, "zero_point_energy_kJ_per_mol": 35.2, "entropy_at_298_K_J_per_mol_K": 378, "strongest_harmonic_infrared_bands_[cm⁻¹,km/mol]": [[250, 50], [405, 84], [677, 127], [708, 512], [756, 67]], "atoms_Å": "W 0.000 0.000 0.000; F -1.229 -1.311 -0.366; F 1.234 -0.867 -1.043; F 1.256 1.262 0.436; F -1.207 0.822 1.110; F 0.572 -1.001 1.433; Cl -0.704 1.227 -1.759"}}, {"species": "WF4Cl", "name": "chlorotetrafluorotungsten", "formula": "ClF4W", "spin": "doublet", "⟨S²⟩_in_ωB97M-V": 0.753, "starts_relaxed": {"by the learned potential": 16, "by DFT, until clearly higher": 6}, "in_PBE0-D3(BJ)": {"bonds_to_the_centre": [{"ligand": "F", "count": 2, "distances_Å": {"W–F": 1.812}, "bond_order": 0.88, "relaxed_force_constant_N_per_m": 525, "ligand's_intrinsic_charge_e": -0.4}, {"ligand": "F", "count": 2, "distances_Å": {"W–F": 1.885}, "bond_order": 0.73, "relaxed_force_constant_N_per_m": 440, "ligand's_intrinsic_charge_e": -0.5}, {"ligand": "Cl", "count": 1, "distances_Å": {"W–Cl": 2.221}, "bond_order": 1.09, "relaxed_force_constant_N_per_m": 320, "ligand's_intrinsic_charge_e": -0.22}], "angles_degrees": {"Cl–W–F": [92, 113], "F–W–F": [89, 134, 176]}, "centre's_charge_e": {"intrinsic": 2.03, "Bader": 2.92}, "centre's_intrinsic_spin_population": 0.84, "dipole_moment_D": 0.1, "highest_filled_level_eV": -6.95, "orbital_gap_eV": 3.29, "zero_point_energy_kJ_per_mol": 27.0, "entropy_at_298_K_J_per_mol_K": 376, "strongest_harmonic_infrared_bands_[cm⁻¹,km/mol]": [[168, 20], [436, 44], [655, 265], [719, 193], [749, 60]], "atoms_Å": "W 0.000 0.000 0.000; F -1.334 -0.760 -0.962; F 1.255 -0.847 -1.122; F 0.934 1.544 -0.163; F -1.292 0.919 1.018; Cl 0.626 -1.217 1.749"}}, {"species": "F", "name": "fluorine atom", "formula": "F", "smiles": "[F]", "spin": "doublet", "⟨S²⟩_in_ωB97M-V": 0.752}], "run_times": ["search over shapes, conformers and spins, with the learned potential OrbMol-v2, 2 runs (6 to 7 atoms): 23 to 34 s each on 4 vCPUs (AMD EPYC).", "PBE0-D3(BJ) relaxations and vibrations, in the DFT code, 3 runs (1 to 7 atoms): 4 to 1,831 s each on 4 vCPUs (AMD EPYC).", "single points in four functionals, with PBE0's charges and bond orders, in the DFT code, 3 runs (1 to 7 atoms): 3 to 205 s each on 4 vCPUs (AMD EPYC).", "PBE0 single points without and with spin–orbit coupling, in the DFT code, 3 runs (2 to 7 atoms): 3 to 72 s each on 4 vCPUs (AMD EPYC).", "CCSD(T) in a triple-zeta basis, and MP2 in a quadruple-zeta one, in the DFT code, 2 runs (6 to 7 atoms): 94 to 398 s each on 16 vCPUs (AMD EPYC).", "CCSD(T) in a triple-zeta basis, and MP2 in a quadruple-zeta one, in the DFT code (1 atoms): 4 s on 4 vCPUs (AMD EPYC).", "PBE0-D3(BJ) single points of the two unrelaxed fragments, in the DFT code (6 atoms): 24 s on 4 vCPUs (AMD EPYC)."]}